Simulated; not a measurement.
{"kind": "the pinning of a ferroelectric domain wall by a point defect", "material": "AlN", "phase": "wurtzite (P6₃mc), whose non-polar parent has flat hexagonal layers. That phase is assumed, and needn't be the stable one, nor switch in practice", "condition": "a bulk crystal strained across its polar axis, by +2% in both directions, with c relaxed, as in a film", "wall": "180° wall on (21-30), an IDB* with a kink every 2½ cells, whose step moves those kinks", "defect": "Hf in place of Al, with a charge of +1", "site": "at (0.333, 0.667, 0) of the non-polar parent's cell", "method": "Plane-wave PAW DFT at 0 K, with no applied field and no zero-point energy, in our DFT code, whose builds are named with the runs below. The main method is r²SCAN+rVV10, on whose forces the structures were relaxed. The periodic cell has 216 sites and two walls, and is 28 Å long. Its vectors are held at the clean cell's, midway through a step. The defect repeats every 8.4 Å along the wall, one to 82 Å², and every energy is for that area. A uniform background balances its charge, with no correction. Its images make a charged sheet, whose field can attract a wall that is more polarisable than a domain. One wall was put at 8 places, 1.0 Å apart. At each, the defect began on its own site, wherever the switching had carried that, and its diffusion wasn't searched. Deep in a domain the defect lies 8.6 Å or more from either wall. Each time DFT relaxed it, the learned potential PET-MAD then relaxed 11 shaken copies, and DFT tried the lowest other forms that it found, and those from the wall's other places, if any. A wall's stated distance leaves out any slide or lean of under a fifth of a step. At its lowest place, the host's moves and any empty site count from a clean cell whose wall lies only about there, which can shift them by 0.1 Å or more. A climbing elastic band joins each place to the next. It began on the clean wall's path, and on another too where PET-MAD found a lower one from other orders of the moving rows. The values in r²SCAN, PBEsol, LDA and HSE06 are single points on the main method's structures, stretched to each one's own lattice, which tend to agree better than separate relaxations would. Our DFT code's energies are on a shifted 2×2×1 k-mesh, at a cutoff of 540 eV (510 in HSE06). Its search for lower electronic states was on for each of those points, which were closed shells, without spin.", "numerical_checks": "For 55 cases in AlN, GaN and ZnO, a cell of 1.5 or 2 times the area, with longer columns, changed 54 bindings by 0.012 eV on average (7% of their mean size, and 0.15 eV at most, though some under 0.04 eV rose by half or more), and one by 0.22 eV, or 46% (GaN's N vacancy with a charge of +3, which took another form in the wider cell). But the barrier through the defect, less the clean wall's, fell in 46 of the 47 that have one, on average by about 100% of its mean size, and in nine enough to change its sign. For three defects in PbTiO₃, at 2.25 times the area, those two changes were 27% and 87%. For six at HfO₂'s Pbca wall, at twice the area, they were 7% and 104%, and for a charged vacancy the second changed sign. At another of HfO₂'s (010) walls three bindings fell by 8 to 38%, most for a charged vacancy that had held the wall partway through a step. So barriers, and such bindings, hold only for the cell that is named. Other walls of fluorites, and the niobates, hadn't been compared so. In 16 cases VASP's bindings on the same structures differed by 4% on average. Three times as many shaken copies changed none of 15 defects in AlN, HfO₂ and PbTiO₃ by over 1 meV, but shakes can miss a lower form altogether. Only fluorites can have had such starts, and the method says if they did. ", "series": ["The 180° wall on (21-30), an IDB* with a kink every 2½ cells, whose step moves those kinks, in AlN, a bulk crystal strained across its polar axis, by +2% in both directions, with c relaxed, as in a film, with a defect at (0.333, 0.667, 0) of the non-polar parent's cell, in a supercell of 216 sites, changing the defect", "The 180° wall on (21-30), an IDB* with a kink every 2½ cells, whose step moves those kinks, in AlN, with Hf in place of Al, with a charge of +1, at (0.333, 0.667, 0) of the non-polar parent's cell, changing the biaxial strain"], "lab_check": "No measured barrier or binding energy was found, nor any directly measured wall energy, so those are unchecked. The main method met five of six marks on walls' structure and gap, which were set beforehand. At GaN's (10-10) wall one domain's Ga layers lie 7.5 pm along c from the other's N layers, against a measured 8 ± 1 (7% less), and the wall expands by 4.7 pm, against 0 ± 4, which is the miss (1.7% of the planes' spacing; Labat et al., doi:10.1021/acsnano.5b03857). That plane is lower than (11-20), as is seen. The gap there is unchanged within 0.4%, where luminescence suggests a fall of 0.55% (arXiv:1607.04036). That met its mark only barely, so small changes of a gap shouldn't be trusted. In GaN with 31% Sc, the steps between facing columns are 2% larger for the metals, and 15% smaller for N, than those imaged in a film that its authors modelled at that share (arXiv:2312.08645).", "frame": "The wall lies in the xy plane, with the domain A above it and B below, and a step moves it upwards, so that B grows. From the non-polar parent, A's cations are shifted against its anions towards +x, and B's towards −x, and at a 90° wall both towards +z as well. A row is a line of atoms along x.", "meanings": "The binding energy is how far the lowest of the wall's places lies below the defect deep in the domain that it prefers. It's about zero or negative for a defect that repels the wall. The highest climb is the largest rise from any place to a later one as the wall passes, where steps beyond those calculated are taken to have the clean barrier.", "binding_energy_eV": {"r²SCAN+rVV10": 0.093, "r²SCAN": 0.086, "PBEsol": 0.107, "LDA": 0.112, "HSE06": 0.106}, "energy_deep_in_B_less_that_deep_in_A_eV": {"r²SCAN+rVV10": 0.0, "r²SCAN": 0.0, "PBEsol": 0.0, "LDA": 0.0, "HSE06": 0.0}, "clean_wall's_barrier_eV": {"r²SCAN+rVV10": 0.835, "r²SCAN": 0.843, "PBEsol": 0.752, "LDA": 0.779, "HSE06": 0.824}, "barrier_of_the_step_through_the_defect_upwards_and_downwards_eV": {"r²SCAN+rVV10": [0.583, 0.59], "r²SCAN": [0.595, 0.601], "PBEsol": [0.52, 0.526], "LDA": [0.537, 0.543], "HSE06": [0.569, 0.576]}, "highest_climb_to_pass_the_defect_upwards_and_downwards_eV": {"r²SCAN+rVV10": [0.948, 0.955], "r²SCAN": [0.948, 0.954], "PBEsol": [0.866, 0.882], "LDA": [0.9, 0.915], "HSE06": [0.944, 0.953]}, "agreement": "The methods agree on the sign of the defect's binding energy to the wall, and span 23% of the largest value. The methods agree on the sign of the barrier of the step through the defect, as the mean of its two directions, less the clean wall's, and span 9% of the largest value. The methods agree on the sign of the highest climb to pass the defect, in the harder direction, less the clean wall's barrier, and span 18% of the largest value.", "as_the_wall_passes": {"states": ["defect deep in A", "wall 3.5 Å below the defect", "top of band 1", "wall 2.4 Å below the defect", "top of band 2", "wall 1.4 Å below the defect", "top of band 3", "wall 0.3 Å below the defect", "top of band 4", "wall 0.7 Å above the defect", "top of band 5", "wall 1.7 Å above the defect", "top of band 6", "wall 2.8 Å above the defect", "top of band 7", "wall 3.8 Å above the defect", "defect deep in B"], "energies_eV": {"r²SCAN+rVV10": [0.0, 0.001, 0.862, 0.005, 0.783, -0.074, 0.77, -0.087, 0.497, -0.093, 0.785, -0.023, 0.855, 0.0, 0.833, -0.005, 0.0], "r²SCAN": [0.0, 0.001, 0.868, 0.005, 0.797, -0.067, 0.785, -0.079, 0.515, -0.086, 0.793, -0.023, 0.862, -0.001, 0.84, -0.005, 0.0], "PBEsol": [0.0, 0.003, 0.775, -0.002, 0.687, -0.081, 0.676, -0.101, 0.419, -0.107, 0.689, -0.034, 0.759, -0.008, 0.747, -0.004, 0.0], "LDA": [0.0, 0.003, 0.803, -0.001, 0.709, -0.087, 0.698, -0.106, 0.431, -0.112, 0.718, -0.032, 0.788, -0.006, 0.774, -0.004, 0.0], "HSE06": [0.0, 0.002, 0.848, 0.002, 0.761, -0.084, 0.748, -0.099, 0.471, -0.106, 0.765, -0.028, 0.838, -0.004, 0.818, -0.004, 0.0]}}, "in_r²SCAN+rVV10": {"clean_wall_energy_mJ_per_m2": 263, "single_domain": {"lattice_Å": {"a": 3.166, "c": 4.914}, "tensile_stress_GPa": {"a": 9.0, "c": 0.0}, "change_of_polarisation_as_the_wall_passes_by_Berry_phases_µC_per_cm2": 251.0}, "deep_in_A": {"Hf in place of Al": {"distances_to_the_nearest_counter_ions_Å": [2.04, 2.04, 2.04, 2.06, 2.8], "Bader_charge": 2.35}, "furthest_move_of_a_host_atom": "N, by 0.16 Å"}, "deep_in_B": {"Hf in place of Al": {"distances_to_the_nearest_counter_ions_Å": [2.04, 2.04, 2.04, 2.06, 2.8], "Bader_charge": 2.35}, "furthest_move_of_a_host_atom": "N, by 0.16 Å"}, "at_the_lowest_of_the_wall's_places": {"Hf in place of Al": {"distances_to_the_nearest_counter_ions_Å": [2.02, 2.04, 2.04, 2.1, 2.65], "Bader_charge": 2.37}, "furthest_move_of_a_host_atom": "N, by 0.18 Å"}}, "from_the_last_filled_level_to_the_first_empty_one_on_the_k-mesh_deep_in_A_deep_in_B_and_at_the_lowest_place_eV": {"about": "The charged sheet bends the bands across this cell, which can narrow these by 1 eV or more, and in a squat cell its images can widen them. So they're neither the crystal's gap nor a lone defect's level.", "r²SCAN+rVV10": [4.28, 4.28, 3.95], "HSE06": [5.14, 5.13, 4.81], "with_the_walls_and_no_defect": {"r²SCAN+rVV10": 5.22, "HSE06": 5.98}}, "structure_in_r²SCAN+rVV10": {"about": "The atoms within 3.9 Å of the defect at the lowest of the wall's places, in Å from it.", "atoms": ["Hf 0.000 0.000 0.000", "N 0.382 1.952 0.369", "N 0.393 -0.655 -1.893", "N -0.100 -1.313 1.563", "N -2.100 -0.006 -0.005", "N 2.652 -0.005 -0.006", "Al -2.045 -1.263 1.488", "Al 2.300 -0.627 -1.815", "Al 2.329 1.857 0.354", "Al -0.218 3.046 -1.056", "Al -2.678 1.784 0.330", "Al -0.215 -2.436 -2.139", "Al -0.213 0.602 -3.194", "Al -2.682 -0.614 -1.745", "Al 0.445 -3.059 1.133", "Al 0.473 2.422 2.214", "Al 0.462 -0.626 3.245", "Al 2.883 -1.255 1.480", "N 0.336 -3.561 -0.718", "N 0.347 2.380 -2.761", "N -0.104 1.173 3.505", "N -2.110 2.979 -1.035", "N -2.112 0.583 -3.114", "N -2.112 -2.400 -2.083"]}, "run_times": ["r²SCAN+rVV10 relaxation of the unit cell in our DFT code, with starts or steps proposed by the learned potential PET-MAD, and its Berry phases, 2 runs (4 atoms): 26 to 32 s each on 8 vCPUs (AMD EPYC).", "r²SCAN+rVV10 relaxations and elastic bands of a clean wall in our DFT code, with starts or steps proposed by the learned potential PET-MAD (108 atoms): 899 s on 8 vCPUs (AMD EPYC).", "r²SCAN+rVV10 single points in our DFT code, with a search for lower electronic states (108 atoms): 88 s on 8 vCPUs (AMD EPYC).", "r²SCAN+rVV10 relaxations and elastic bands of the clean wall in the defect's cell, in our DFT code, with starts or steps proposed by the learned potential PET-MAD (216 atoms): 2,197 s on 16 vCPUs (AMD EPYC).", "r²SCAN+rVV10 relaxations of the defect with the wall at one place, in our DFT code, with starts or steps proposed by the learned potential PET-MAD, 10 runs (216 atoms): 90 to 193 s each on 16 vCPUs (AMD EPYC, AMD EPYC 9R45, Intel Xeon 6975P-C, Intel Xeon Platinum 8375C).", "r²SCAN+rVV10 relaxations in our DFT code, where the defect's forms at the wall's places differed, from each other's: 3 s on 16 vCPUs (AMD EPYC 9R45).", "r²SCAN+rVV10 elastic bands of one step of the wall, in our DFT code, with starts or steps proposed by the learned potential PET-MAD, 7 runs (216 atoms): 562 to 1,286 s each on 16 vCPUs (AMD EPYC, AMD EPYC 9755, Intel Xeon, Intel Xeon 6975P-C).", "r²SCAN+rVV10 single points in our DFT code, with a search for lower electronic states, 2 runs (216 atoms): 529 to 2,049 s each on 16 vCPUs (Intel Xeon).", "r²SCAN relaxation of the unit cell in our DFT code, with starts or steps proposed by the learned potential PET-MAD, and its Berry phases, 2 runs (4 atoms): 22 to 35 s each on 8 vCPUs (AMD EPYC).", "r²SCAN single points in our DFT code, with a search for lower electronic states, 2 runs (216 atoms): 759 to 1,496 s each on 16 vCPUs (AMD EPYC, Intel Xeon 6975P-C).", "PBEsol relaxation of the unit cell in our DFT code, with starts or steps proposed by the learned potential PET-MAD, and its Berry phases, 2 runs (4 atoms): 20 to 24 s each on 8 vCPUs (AMD EPYC).", "PBEsol single points in our DFT code, with a search for lower electronic states, 2 runs (216 atoms): 374 to 509 s each on 16 vCPUs (Intel Xeon, Intel Xeon 6975P-C).", "LDA relaxation of the unit cell in our DFT code, with starts or steps proposed by the learned potential PET-MAD, and its Berry phases, 2 runs (4 atoms): 17 to 24 s each on 8 vCPUs (AMD EPYC).", "LDA single points in our DFT code, with a search for lower electronic states, 2 runs (216 atoms): 282 to 545 s each on 16 vCPUs (Intel Xeon, Intel Xeon 6975P-C).", "HSE06 relaxation of the unit cell in our DFT code, with starts or steps proposed by the learned potential PET-MAD, 2 runs (4 atoms): 19 to 27 s each on 8 vCPUs (AMD EPYC).", "HSE06 single points in our DFT code, with a search for lower electronic states (216 atoms): 6,564 s on 16 vCPUs (Intel Xeon).", "HSE06 single points in our DFT code, with a search for lower electronic states (216 atoms): 196 s on one H100."]}